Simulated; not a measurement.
{"formula": "NaHgCdF6", "space_group": "Pc", "property": "orbital make-up of the electronic states", "method": {"name": "r²SCAN, with Löwdin's projections of the states", "program": "our DFT code", "known_error": "In our tests on 61 crystals, our DFT code and VASP agreed within 0.05 eV on a centre and 1 point on a share nine times in ten, but another choice of orbitals often changes a share by 10 to 60% of itself, and typically moves a centre by 0.1 eV, or by 0.3 for an early metal's d and 0.7 for a metal's p."}, "notes": ["Our DFT code projects the states on free atoms' orbitals, made orthogonal by Löwdin's method, and our own script averages over energy, so counts and shares are approximate.", "A shell's centre is the mean energy of the middle 80% of its filled states, over all its element's atoms, and its marks are the means around their 10% and 90% points. Its count includes its share of the bonds, so a formally empty shell has one too.", "What a shell has below the lowest energy that is counted, as in the 2s bands of N, O and F, is left out, so its count can be short.", "In our tests against measurement (in arXiv:1505.05245 and arXiv:2007.11150), r²SCAN put the d states of Zn and Cd 1.6 to 3.2 eV too high.", "Energies are from the valence-band top, and states are counted down to −12 eV, or −17 for Hg 5d and Cd 4d. A shell may have gaps between its marks, so its centre is a mean and needn't be a level. Weight in a distant band can pull a mark far out, and the centre too.", "The shares of the highest filled and the lowest empty state are means over any states that are degenerate with them. Those within 0.3 eV can differ, since a flatter band nearby can outweigh that state.", "The rest of the states lies in shells that aren't named, such as most elements' outer s, or in no orbital, as between the atoms. Most metals' empty p shells aren't projected on, so their neighbours' counts and shares take in part of that weight.", "These states are calculated without spin–orbit coupling, which would split Hg 5d.", "The remaining notes are on the crystal's structure and ground state.", "r²SCAN can choose the wrong magnetic order, or give one to a crystal that really has none."], "caution": "The crystal's structure or ground state is in some doubt; see the notes after the results.", "values": {"filled_shells": {"Hg 5d": {"electrons_per_atom": 9.5, "centre_eV": -4.68, "lower_mark_eV": -6.1, "upper_mark_eV": -1.5}, "Cd 4d": {"electrons_per_atom": 9.9, "centre_eV": -4.82, "lower_mark_eV": -5.5, "upper_mark_eV": -2.6}, "F 2p": {"electrons_per_atom": 5.7, "centre_eV": -1.91, "lower_mark_eV": -4.7, "upper_mark_eV": -0.4}}, "shares_within_0.3_eV_of_the_valence_band_top_percent": {"F 2p": 81, "Hg 5d": 12, "Cd 4d": 5, "the rest": 1}, "shares_within_0.3_eV_of_the_conduction_band_bottom_percent": {"F 2p": 66, "Hg 5d": 31, "Cd 4d": 1, "the rest": 2}, "shares_of_the_highest_filled_state_percent": {"F 2p": 79, "Hg 5d": 14, "Cd 4d": 6, "the rest": 1}, "shares_of_the_lowest_empty_state_percent": {"F 2p": 65, "Hg 5d": 32, "Cd 4d": 1, "the rest": 2}}, "structure": {"cell": {"a": 3.93, "b": 5.386, "c": 12.144, "beta": 108.84}, "sites": [["Na", "2a", 0, 0.2407, 0], ["Hg", "2a", 0.3375, 0.2481, 0.335], ["Cd", "2a", 0.6336, 0.2605, 0.658], ["F", "2a", 0.117, 0.0629, 0.6551], ["F", "2a", 0.247, 0.4392, 0.1804], ["F", "2a", 0.4297, 0.0251, 0.4813], ["F", "2a", 0.5521, 0.49, 0.0094], ["F", "2a", 0.7493, 0.0074, 0.3189], ["F", "2a", 0.9143, 0.4977, 0.8329]], "relaxed_in": "r²SCAN", "starting_structure": "a calculated one from the Alexandria database"}, "ground_state": {"method": "r²SCAN", "program": "our DFT code", "energy_above_hull_meV_per_atom": 54, "magnetic_order": "antiferromagnetic", "kind_of_order_is_decided_in_this_method": false}, "notes_on_the_results": {"notes": ["The remaining notes are on the crystal's structure and ground state.", "The crystal's relaxation began in space group P4_2nm with 18 atoms in the primitive cell, and didn't keep that symmetry.", "The magnetic order is undecided, since the lowest states are too close to rank with confidence.", "The gap depends on the order: in r²SCAN and on the same k-points, another state, with a net moment of 1.0 μB per formula unit, has a gap that is 0.13 eV narrower.", "At its size, the gap in r²SCAN is typically 20 to 40% too narrow, by our tests, and can be under half the real one."]}, "run_times": {"this_property": ["Our DFT code, r²SCAN single point with density of states (36 atoms, 72 k-points, 420-point k-mesh for the density of states, spin-polarised): 5.0 min on 16 vCPUs (AMD EPYC)."]}}